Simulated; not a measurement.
{"formula": "Ni5Si", "space_group": "Cmmm", "property": "surface energy and work function", "of": {"face": "(0 0 1)", "terminations": ["3 Ni, with Ni2Si at 1.74 Å beneath it as cut", "Ni2Si, with 3 Ni at 1.74 Å beneath it as cut"]}, "method": {"name": "r²SCAN on a slab", "program": "dft", "known_error": "In our r²SCAN tests on four faces of Fe and Ni, work functions were 0.25 to 1.0 eV too low, and Fe's mean surface energy matched measurement; other magnets' are untested."}, "notes": ["The slab was started in the crystal's magnetic order, and no other was tried at the face.", "The surface stress is rough: in our test on one face of a metal, it went from 0.8 to 1.9 N/m with the mesh and the thickness.", "The moments are sizes, for each element's outermost atoms, however deep those lie. Each is within a sphere whose radius is about 0.4 of its atom's shortest bond, so a change in that bond at the face changes the value by that alone.", "The cut breaks 44.4 Ni–Ni (2.42 to 2.48 Å) and 22.2 Ni–Si (2.43 to 2.47 Å) bonds per nm², for the two new faces together.", "The slab's two sides differ, so its energy and stress are their means, and any pair of numbers is in the order of the terminations.", "The slab is bare and stoichiometric. A learned potential (PET-OMat) chose its cut and starting positions, from which r²SCAN relaxed it, with its middle held. A reconstruction may have been missed, and no other thickness was tried."], "caution": "The crystal's structure or ground state is in some doubt; see the notes after the results.", "structure": {"cell": {"a": 3.51, "b": 10.258, "c": 3.484}, "sites": [["Ni", "2a", 0, 0, 0], ["Ni", "4i", 0, 0.3347, 0], ["Ni", "4j", 0, 0.1631, 0.5], ["Si", "2c", 0.5, 0, 0.5]], "relaxed_in": "r²SCAN", "starting_structure": "a calculated one from the Alexandria database", "slab": {"atoms": 18, "thickness_A": 10.5, "surface_cell": {"a": 3.51, "b": 5.42, "gamma": 71.1}}}, "values": {"mean_surface_energy_J_per_m2": 2.47, "work_function_eV": [4.82, 4.84], "mean_tensile_surface_stress_averaged_over_directions_N_per_m": 2.4, "outer_atoms_move_out_from_slab_middle_A": [{"Ni": -0.08}, {"Ni": 0.01, "Si": -0.07}], "moment_within_spheres_of_topmost_atoms_μB": [{"Ni": 0.59}, {"Ni": 0.19}], "their_moment_within_spheres_in_the_crystal_μB": [{"Ni": 0.39}, {"Ni": 0.46}]}, "ground_state": {"method": "r²SCAN", "program": "dft", "energy_above_hull_meV_per_atom": 28, "magnetic_order": "ferromagnetic"}, "notes_on_the_results": {"notes": ["The remaining notes are on the crystal's structure and ground state.", "DFT often gives a metal weak moments that the real one lacks, so this one's may not be real."]}, "run_times": {"this_property": ["The learned potential PET-OMat, first guess at the structure, which DFT may not use (6 atoms): 12 s on 4 vCPUs (AMD EPYC).", "The learned potential PET-OMat, screening and relaxations of candidate slabs, 3 runs (at most 96 atoms): from 39 s (1 face) to 2.7 min (13 faces) on 16 vCPUs (AMD EPYC), summing to 4.2 min.", "r²SCAN relaxation in a fixed cell (36 atoms, 48 k-points, spin-polarised, cell with vacuum, 4 steps): 70 s on 16 vCPUs (AMD EPYC).", "r²SCAN relaxation in a fixed cell, 2 runs (18 atoms, 121 k-points, spin-polarised, cell with vacuum, 4 steps): 2.3 to 3.9 min each on 4 vCPUs (Intel Xeon).", "r²SCAN single point (36 atoms, 99 k-points, spin-polarised, cell with vacuum): 2.4 min on 16 vCPUs (AMD EPYC).", "r²SCAN single point, 4 runs (spin-polarised): from 67 s (6 atoms, 4,864 k-points) to 3.9 min (6 atoms, 3,267 k-points) on 4 vCPUs, summing to 9.2 min.", "r²SCAN single point (18 atoms, 256 k-points, spin-polarised, cell with vacuum): 5 s on one H100 GPU.", "Together these used 3.1 vCPU-hours and 5 s of an H100.", "These runs were for 3 cuts of its faces together."]}}